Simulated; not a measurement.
{"material": "amorphous SiO₂/largely crystalline HfO₂ with an oxide layer of 75% Sc and 25% Sm", "family": "dipole layers between amorphous silica and largely crystalline hafnia", "design": {"dopant": "Sm", "codopant": "Sc", "share": 75}, "added_cations_1e14_per_cm2": {"Sc": 5.44, "Sm": 1.81}, "method": "Learned potentials made this structure. NEP89 quenched the two films, and PET-MAD relaxed them, and then, with every mass set to 25 u, melted the middle of the stack at 5000 K, held it at 3200 K for 4.5 ps, cooled it to 1400 K in 9 ps and then to 100 K, and relaxed it. r²SCAN in our DFT code at 500 eV (PAW, Γ point, dipole correction) then relaxed it for up to 12 steps, towards 0.12 eV/Å. Atoms tagged 0 stayed where the potentials put them, and those tagged 2 moved as one body. The undoped stacks' and crystalline oxides' values were calculated beforehand in our DFT code, with the same PAW files. A threshold shift is the vacuum step of a blank, which is the same stack with a layer of HfO₂, less this stack's. The learned potential is poor for open 4f shells, so it melted Y in place of Sm, and only the DFT relaxation tells the two apart. There Sm is trivalent, with its 4f electrons held in the core, so their levels are left out of the gap.", "check_against_measurements": "This method missed its check: for six elements, differences between mean shifts were 0.32 V off, where 0.25 was allowed and predicting no change gives 0.44. That supports a large change's direction, and not its size. The other quantities are unchecked. Measured with Sc alone, in other stacks: −0.05 V for a whole film of its oxide, with fixed charge taken out (Adachi et al., ECS Transactions 11(4), 157, 2007). No measured shift was compared for Sm.", "limits": "There is no silicon channel, gate metal or fixed charge, and the layer was put at the interface by hand. The potentials have no explicit long-range electrostatics. PET-MAD's energies favour large dipoles more than r²SCAN's do, so it probably exaggerates differences between layers. The slab's free faces can set its gap. The melt's height is fixed by an assumed volume for each oxide, which the added thickness mostly repeats.", "note": "This is one small glass. Its step scatters from glass to glass by 0.6 to 1.2 V, depending on the layer, so only the mean of many is a prediction. A state's shares are as our DFT code divides it among the atoms, and another division would give other shares.", "caution": "Some of these results are doubtful; see the notes after them.", "zero_of_the_shifts": "The blank only adds HfO₂ to HfO₂, which should shift nothing, yet its vacuum step lies 0.26 ± 0.05 V from that of the stack with no layer, for an unknown cause. So the zero of these shifts is unsure by about that much, and those from the blank were mostly more negative than the measured ones. This layer's mean shift is negative from the blank and positive from the stack with no layer, so the calculation doesn't show which way it moves a threshold.", "threshold_shift_of_all_cells_V": {"mean": -0.193, "standard_error": 0.064, "cells": 128, "mean_from_the_stack_with_no_layer": 0.072}, "r2SCAN": {"vacuum_step_hafnia_less_silica_eV": 0.073, "slab_gap_eV": 3.604, "highest_filled_state_shares": {"O": 0.95, "Si": 0.0, "Hf": 0.05, "Sc": 0.0, "Sm": 0.0}, "lowest_empty_state_shares": {"O": 0.37, "Si": 0.01, "Hf": 0.11, "Sc": 0.5, "Sm": 0.01}, "threshold_shift_V": -0.847, "largest_force_left_eV_per_angstrom": 0.053, "dopants": {"Sc": {"effective_coordination_number": 4.71, "oxygen_bond_angstrom": 2.039, "share_of_its_oxygens_on_Si": 0.5, "share_of_its_oxygens_on_Hf": 0.73}, "Sm": {"effective_coordination_number": 5.2, "oxygen_bond_angstrom": 2.329, "share_of_its_oxygens_on_Si": 0.55, "share_of_its_oxygens_on_Hf": 0.45}}, "Si_O_Si_bridges": 40, "oxygens_on_one_Si": 16, "O_O_bonds": 0}, "structure_from_the_learned_potentials": {"cell_angstrom": [10.5, 10.5, 29.0], "elements": "O O O O O O Si O O O O Si O Si O O O O O O Si Si O O O Si O O Si Si O O Si O O O Si Si O O O Si O Si O Si O O O O O Si Si Si O O Si Si O Si O Si O Si O O O Si O O O Si O O O Hf O O O Hf Hf Hf O O O Hf Hf O O O O O O O O O O O Hf O O Hf O Hf O Hf O O Hf Hf O O Hf O O Hf Hf Hf O O O O O Hf Hf Hf O O O O O O Hf O O O Hf Hf O O Hf Hf O O Sc O Sm O O Sm Sc Sc Sc O O O Sc O O O O O Sc O", "tags": "10001101011011010100010001101011110100110100101110011000110110110010001012112222121121221212222111111221211221212112211222212111121221121112221211111111111111111111", "positions_angstrom": [[2.645, 5.698, 12.294], [0.661, 9.747, 8.249], [6.392, 0.08, 5.984], [7.056, 6.276, 7.874], [10.082, 2.115, 11.997], [6.705, 4.642, 10.069], [3.548, 4.322, 8.496], [2.988, 0.998, 15.284], [1.014, 5.761, 5.626], [1.951, 8.982, 10.552], [6.51, 1.234, 12.911], [2.032, 4.522, 5.925], [5.076, 7.835, 9.955], [6.227, 8.94, 9.891], [0.21, 8.219, 6.131], [8.833, 2.024, 9.56], [8.786, 9.761, 6.974], [3.284, 5.238, 9.852], [6.623, 9.384, 8.398], [3.448, 2.837, 9.143], [7.683, 5.137, 8.805], [5.788, 10.394, 12.444], [4.848, 4.446, 7.526], [6.923, 8.059, 6.049], [3.56, 4.6, 5.273], [10.214, 6.503, 9.583], [7.801, 3.96, 12.625], [0.083, 6.417, 8.037], [1.601, 10.141, 9.52], [8.781, 2.547, 7.998], [7.578, 8.361, 10.549], [6.544, 9.05, 13.038], [3.398, 1.066, 13.711], [2.066, 1.069, 12.731], [0.452, 0.403, 5.871], [1.798, 3.38, 11.356], [10.4, 6.648, 6.427], [6.131, 1.59, 6.551], [0.834, 5.745, 10.473], [9.453, 8.073, 12.493], [1.228, 3.154, 5.476], [2.103, 4.906, 11.003], [7.602, 1.926, 7.111], [0.953, 1.858, 6.437], [10.044, 8.038, 9.984], [5.069, 4.354, 5.92], [8.825, 5.739, 9.815], [5.743, 10.212, 10.83], [4.658, 7.157, 12.979], [2.431, 1.623, 7.046], [10.278, 2.245, 7.491], [1.161, 2.373, 12.467], [9.78, 1.222, 10.627], [3.51, 1.493, 8.239], [5.62, 2.829, 5.599], [5.017, 1.381, 7.705], [9.055, 8.704, 11.082], [6.83, 4.911, 11.698], [8.871, 6.285, 5.941], [6.21, 7.47, 13.167], [0.789, 0.942, 10.114], [7.275, 6.494, 6.282], [4.281, 10.33, 13.09], [2.494, 7.257, 16.22], [2.263, 4.556, 7.537], [8.531, 4.134, 7.866], [9.126, 10.33, 11.062], [10.399, 9.663, 6.803], [6.222, 5.468, 5.527], [3.064, 0.186, 9.048], [3.59, 6.369, 15.426], [7.186, 9.444, 6.863], [4.027, 3.74, 18.668], [4.002, 10.29, 23.715], [0.238, 8.509, 17.916], [9.203, 2.968, 19.634], [9.238, 2.644, 21.713], [7.498, 7.85, 23.669], [7.504, 10.293, 23.717], [5.749, 3.891, 23.297], [5.829, 7.37, 19.35], [7.5, 1.233, 22.192], [7.433, 3.741, 19.264], [7.565, 6.677, 20.096], [3.999, 2.597, 23.664], [9.246, 7.512, 19.21], [4.004, 6.478, 22.191], [9.251, 0.114, 21.903], [0.51, 6.833, 20.07], [3.998, 5.041, 23.723], [7.472, 8.125, 18.02], [2.244, 2.637, 21.712], [0.504, 5.037, 23.727], [9.246, 7.891, 21.712], [5.753, 0.114, 21.9], [10.115, 3.139, 16.127], [9.541, 6.021, 17.838], [5.782, 1.31, 18.023], [2.222, 7.69, 19.521], [5.432, 6.205, 17.774], [9.594, 5.295, 14.765], [5.753, 9.142, 23.289], [5.747, 2.641, 21.709], [7.246, 10.366, 18.684], [7.499, 5.042, 23.727], [0.358, 0.036, 18.544], [4.183, 2.462, 13.518], [0.494, 2.595, 23.668], [9.248, 3.892, 23.302], [4.137, 4.958, 17.005], [5.752, 5.362, 21.907], [0.484, 3.79, 19.117], [7.501, 6.481, 22.197], [9.017, 8.366, 15.312], [6.846, 7.065, 14.612], [2.254, 9.139, 23.29], [0.505, 6.475, 22.195], [5.716, 2.628, 19.505], [3.933, 1.593, 20.099], [2.26, 7.886, 21.705], [7.493, 2.599, 23.67], [4.008, 7.848, 23.663], [9.252, 5.365, 21.915], [2.242, 2.697, 19.5], [4.0, 1.228, 22.19], [7.03, 8.538, 16.138], [2.044, 1.508, 17.885], [0.145, 0.38, 16.396], [0.592, 1.357, 20.097], [0.509, 7.846, 23.661], [7.81, 2.562, 14.926], [2.252, 5.359, 21.905], [9.252, 9.144, 23.295], [5.503, 9.338, 19.063], [2.667, 6.648, 17.741], [0.502, 10.286, 23.72], [0.174, 5.087, 16.592], [6.136, 2.983, 13.815], [3.972, 6.838, 20.071], [2.249, 0.111, 21.901], [0.5, 1.227, 22.194], [2.25, 3.891, 23.297], [7.704, 10.388, 16.669], [5.753, 7.89, 21.705], [0.315, 8.863, 16.001], [5.432, 4.487, 12.446], [3.401, 7.608, 11.14], [7.36, 1.306, 20.127], [0.908, 3.04, 13.917], [3.943, 10.374, 17.464], [4.027, 5.32, 13.754], [9.362, 3.5, 14.033], [1.534, 2.25, 16.027], [7.124, 6.454, 12.215], [5.082, 4.217, 15.284], [9.108, 9.632, 19.351], [8.847, 1.479, 16.333], [2.107, 4.166, 16.547], [2.277, 9.586, 18.993], [2.445, 8.852, 16.142], [9.168, 1.512, 18.271], [5.252, 9.215, 16.212], [8.877, 6.977, 13.971], [0.998, 6.818, 15.695]]}, "structure_after_r2SCAN": {"cell_angstrom": [10.5, 10.5, 29.0], "elements": "O O O O O O Si O O O O Si O Si O O O O O O Si Si O O O Si O O Si Si O O Si O O O Si Si O O O Si O Si O Si O O O O O Si Si Si O O Si Si O Si O Si O Si O O O Si O O O Si O O O Hf O O O Hf Hf Hf O O O Hf Hf O O O O O O O O O O O Hf O O Hf O Hf O Hf O O Hf Hf O O Hf O O Hf Hf Hf O O O O O Hf Hf Hf O O O O O O Hf O O O Hf Hf O O Hf Hf O O Sc O Sm O O Sm Sc Sc Sc O O O Sc O O O O O Sc O", "tags": "10001101011011010100010001101011110100110100101110011000110110110010001012112222121121221212222111111221211221212112211222212111121221121112221211111111111111111111", "positions_angstrom": [[2.532, 5.62, 12.277], [0.661, 9.747, 8.249], [6.392, 0.08, 5.984], [7.056, 6.276, 7.874], [9.976, 2.123, 11.953], [6.658, 4.646, 10.002], [3.548, 4.322, 8.496], [2.86, 1.059, 15.124], [1.014, 5.761, 5.626], [1.775, 9.118, 10.624], [6.409, 1.225, 12.868], [2.032, 4.522, 5.925], [4.983, 7.858, 9.871], [6.148, 8.945, 9.866], [0.21, 8.219, 6.131], [8.754, 2.023, 9.54], [8.786, 9.761, 6.974], [3.25, 5.244, 9.827], [6.623, 9.384, 8.398], [3.448, 2.837, 9.143], [7.683, 5.137, 8.805], [5.676, 10.398, 12.389], [4.848, 4.446, 7.526], [6.923, 8.059, 6.049], [3.56, 4.6, 5.273], [10.164, 6.568, 9.56], [7.731, 3.974, 12.519], [0.083, 6.417, 8.037], [1.557, 10.221, 9.518], [8.781, 2.547, 7.998], [7.476, 8.38, 10.57], [6.402, 9.043, 12.997], [3.286, 1.122, 13.565], [1.964, 1.142, 12.576], [0.452, 0.403, 5.871], [1.58, 3.425, 11.145], [10.4, 6.648, 6.427], [6.131, 1.59, 6.551], [0.872, 5.967, 10.45], [9.436, 8.013, 12.389], [1.228, 3.154, 5.476], [2.021, 4.935, 10.933], [7.602, 1.926, 7.111], [0.953, 1.858, 6.437], [9.889, 8.106, 9.843], [5.069, 4.354, 5.92], [8.834, 5.71, 9.828], [5.662, 10.231, 10.772], [4.557, 7.116, 12.902], [2.431, 1.623, 7.046], [10.278, 2.245, 7.491], [1.057, 2.444, 12.342], [9.705, 1.226, 10.595], [3.51, 1.493, 8.239], [5.62, 2.829, 5.599], [5.017, 1.381, 7.705], [8.975, 8.712, 11.038], [6.752, 4.923, 11.629], [8.871, 6.285, 5.941], [6.095, 7.451, 13.095], [0.708, 1.028, 10.026], [7.275, 6.494, 6.282], [4.145, 10.361, 12.964], [2.288, 7.278, 16.022], [2.263, 4.556, 7.537], [8.531, 4.134, 7.866], [9.073, 10.335, 11.047], [10.399, 9.663, 6.803], [6.222, 5.468, 5.527], [3.064, 0.186, 9.048], [3.391, 6.388, 15.244], [7.186, 9.444, 6.863], [3.859, 3.897, 18.518], [3.772, 10.442, 23.476], [0.12, 8.582, 17.796], [8.986, 3.076, 19.38], [9.008, 2.795, 21.475], [7.268, 8.002, 23.431], [7.274, 10.445, 23.479], [5.519, 4.043, 23.059], [5.611, 7.545, 19.169], [7.271, 1.384, 21.954], [7.235, 3.865, 19.011], [7.333, 6.805, 19.877], [3.77, 2.749, 23.426], [9.028, 7.638, 19.031], [3.774, 6.629, 21.953], [9.021, 0.265, 21.665], [0.29, 6.914, 19.856], [3.768, 5.192, 23.484], [7.276, 8.293, 17.866], [2.014, 2.789, 21.474], [0.274, 5.189, 23.488], [9.016, 8.043, 21.473], [5.523, 0.266, 21.662], [10.009, 3.147, 15.947], [9.281, 6.181, 17.637], [5.641, 1.467, 17.785], [1.971, 7.814, 19.288], [5.263, 6.389, 17.557], [9.421, 5.31, 14.72], [5.524, 9.294, 23.051], [5.517, 2.792, 21.471], [7.094, 10.507, 18.442], [7.269, 5.194, 23.488], [0.194, 0.15, 18.352], [4.078, 2.513, 13.372], [0.264, 2.747, 23.429], [9.018, 4.044, 23.063], [4.005, 5.079, 16.855], [5.523, 5.513, 21.669], [0.208, 3.949, 18.649], [7.271, 6.632, 21.959], [8.839, 8.443, 15.15], [6.724, 7.027, 14.527], [2.025, 9.291, 23.051], [0.275, 6.626, 21.956], [5.544, 2.755, 19.289], [3.703, 1.72, 19.831], [2.03, 8.038, 21.467], [7.264, 2.751, 23.431], [3.778, 8.0, 23.424], [9.022, 5.517, 21.676], [2.07, 2.838, 19.267], [3.771, 1.38, 21.951], [6.84, 8.587, 15.966], [1.849, 1.631, 17.695], [-0.002, 0.395, 16.243], [0.353, 1.579, 19.851], [0.28, 7.997, 23.423], [7.698, 2.634, 14.798], [2.023, 5.511, 21.666], [9.022, 9.296, 23.056], [5.329, 9.513, 18.872], [2.477, 6.707, 17.556], [0.272, 10.438, 23.482], [-0.001, 5.086, 16.609], [6.046, 3.005, 13.713], [3.743, 6.996, 19.836], [2.019, 0.263, 21.662], [0.27, 1.379, 21.956], [2.02, 4.043, 23.059], [7.511, 10.459, 16.426], [5.524, 8.042, 21.467], [0.138, 8.882, 15.861], [5.348, 4.493, 12.338], [3.243, 7.635, 11.094], [7.168, 1.448, 19.9], [0.869, 3.173, 13.76], [3.773, 10.511, 17.289], [3.924, 5.264, 13.672], [9.282, 3.566, 13.939], [1.424, 2.367, 15.834], [7.025, 6.466, 12.13], [4.97, 4.245, 15.178], [8.946, 9.768, 19.128], [8.726, 1.482, 16.108], [1.99, 4.226, 16.398], [2.075, 9.73, 18.836], [2.244, 8.868, 15.905], [8.923, 1.602, 18.037], [5.078, 9.272, 15.974], [8.767, 6.974, 13.903], [0.778, 6.821, 15.586]]}, "notes_on_the_results": {"known_limit": "Where our DFT code holds a lanthanide's 4f shell in the core, it uses pslibrary's PAW files with an added f projector. That projector was set by agreement with VASP, so a repeat in VASP isn't wholly independent. "}, "run_times": ["melt and quench of 2 cells with the learned potential PET-MAD, 64 runs (164 atoms): 2,531 to 5,647 s each on 4 vCPUs (AMD EPYC, Intel Xeon).", "r²SCAN relaxation in our DFT code, 128 runs (164 atoms): 131 to 772 s each on 16 vCPUs (AMD EPYC, Intel Xeon).", "HSE06 single point in our DFT code, 4 runs (164 atoms): 539 to 1,003 s each on 16 vCPUs (AMD EPYC, Intel Xeon)."]}